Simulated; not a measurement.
{"formula": "AlSb", "space_group": "P6_3mc", "property": "piezoelectric response", "method": {"name": "r²SCAN+rVV10, from the Berry phases and stresses of strained cells, the Born charges and the vibrations at Γ, at 0 K, with the response to a field in r²SCAN", "program": "dft", "known_error": "In our tests of r²SCAN on three crystals like wurtzite, d₃₃ was 2 to 20% from the measured one, and a soft crystal's coefficients, or those whose electrons' and atoms' parts largely cancel, can be much further off."}, "notes": ["The coefficients are the independent ones of one domain, in Voigt's notation, with x along a and y in the plane of a and b. e is for a held strain, and d for a free crystal.", "The values leave out spin–orbit coupling.", "The remaining notes are on the crystal's structure and ground state.", "The gap in r²SCAN+rVV10 is typically 20 to 30% too narrow, by our tests.", "With spin–orbit coupling a gap in r²SCAN+rVV10 is usually too narrow, so it needn't be nearer the real one than the gap without."], "caution": "Some of these results are doubtful; see the notes after them.", "values": {"largest_longitudinal_e_C_per_m2": 0.1, "largest_longitudinal_d_pC_per_N": 1.0, "largest_shear_d_pC_per_N": 1.0, "size_of_hydrostatic_d_pC_per_N": 0.3, "largest_longitudinal_g_mV_m_per_N": 9.4, "largest_thickness_coupling_k2_percent": 0.1, "largest_shear_thickness_coupling_k2_percent": 0.0, "largest_clamped_film_e31f_C_per_m2": 0.04, "largest_harvesting_figure_GPa": 0.0, "e_C_per_m2": {"e15": 0.0, "e31": 0.02, "e33": -0.1}, "d_pC_per_N": {"d15": -0.1, "d31": 0.3, "d33": -1.0}, "elastic_constants_GPa": {"C11": 104, "C12": 39.1, "C13": 27.3, "C33": 122, "C44": 25.2}}, "structure": {"cell": {"a": 4.339, "c": 7.156}, "sites": [["Al", "2b", "1/3", "2/3", 0], ["Sb", "2b", "1/3", "2/3", 0.3736]], "relaxed_in": "r²SCAN+rVV10", "starting_structure": "a calculated one from the Materials Project"}, "ground_state": {"method": "r²SCAN+rVV10", "program": "dft", "energy_above_hull_meV_per_atom": 7, "magnetic_order": "none"}, "notes_on_the_results": {"notes": ["The longitudinal e is largest in size along c, at −0.10 C/m². Of that, −0.64 comes from the electrons with the atoms held, and +0.54 from the atoms' shifts, which follow the vibration at 316 cm⁻¹ (82% Al and 18% Sb, by kinetic energy).", "A plate's most nearly longitudinal thickness vibration has a coupling k² of up to 0.1%, with the plate's normal along c. Along it, the static permittivity with the cell held is 11.7, and the stiffness against stretching is 122 GPa. A shear thickness vibration's k² is under 0.1% in any cut.", "In a film that its substrate holds in the plane, the transverse coefficient e₃₁,f, which is the charge on its faces for a stretch in the plane, is up to 0.04 C/m² in size, with the film's normal along c. The harvesting figure e₃₁,f²/ε is under 0.1 GPa.", "In size, the largest longitudinal d is 1.0 pC/N, along c. The largest voltage coefficient g of a plate with electrodes on its faces, which is d over the free crystal's permittivity, both along its normal, is 9.4 mV m/N, along c. The largest shear coefficient of any cut is 1.0 pC/N in size, with the field along any direction 36° from c, and the shear in a plane that contains the field. The hydrostatic coefficient, which is the polarisation that an equal pressure on all sides gives, is 0.3 pC/N in size. For a field along the polar axis, in whichever sense gives the larger result, the least of the three principal strain coefficients is −0.3 pC/N. That is no further from zero than its error of 0.8 pC/N, so its sign isn't settled.", "The electrons' and the atoms' parts largely cancel, so e and the figures that follow from it are rough.", "The remaining notes are on the crystal's structure and ground state.", "The crystal lies 7 meV per atom above another structure of this formula, a measured one (COD 9008832) in space group F-43m."]}, "run_times": {"this_property": ["r²SCAN+rVV10 finite-difference Γ-point phonons with their ground state (4 atoms, 245 k-points): 13 s on 16 vCPUs (AMD EPYC).", "r²SCAN DFPT permittivity and Born charges with their ground state (4 atoms, 245 k-points, 600-point k-mesh for the density and further k-points of its own for the field's response): 35 s on 4 vCPUs (AMD EPYC).", "r²SCAN+rVV10 single point with Berry-phase polarisation, 5 runs (4 atoms, 320 k-points): 16 to 33 s each on 4 vCPUs (AMD EPYC), summing to 1.9 min.", "Together these used 13 vCPU-minutes."]}}